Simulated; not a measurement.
{"formula": "Na2Pb(SeO4)2", "space_group": "R-3m", "property": "spin–orbit splittings at the band edges", "method": {"name": "r²SCAN with spin–orbit coupling", "program": "dft", "known_error": "In our tests on 11 semiconductors with no atom heavier than tellurium, r²SCAN's split-off energies were typically 5% under the measured ones (in Carrier and Wei, arXiv:cond-mat/0403409), while its gaps are usually too narrow, and its spin splittings have had only one test against measurement (Sakano et al., arXiv:1205.3005)."}, "notes": ["The bands, and so the gap, were made self-consistent with spin–orbit coupling, with no atom moved.", "The crystal has an inversion, which with time reversal keeps every level twofold, so no band's spins are split.", "Coordinates of k are in the reciprocal axes of the conventional cell.", "The remaining notes are on the crystal's structure and ground state.", "The gap in r²SCAN is typically 20 to 30% too narrow, by our tests.", "With spin–orbit coupling a gap in r²SCAN is usually too narrow, so it needn't be nearer the real one than the gap without."], "structure": {"cell": {"a": 5.579, "c": 19.762}, "sites": [["Na", "6c", 0, 0, 0.1986], ["Pb", "3a", 0, 0, 0], ["Se", "6c", 0, 0, 0.4054], ["O", "6c", 0, 0, 0.3223], ["O", "18h", 0.1609, 0.8391, 0.5667]], "relaxed_in": "r²SCAN", "starting_structure": "a calculated one, made by putting other elements into a structure from the Materials Project or the Crystallography Open Database and relaxing it with the learned potential PET-OMat"}, "values": {"r²SCAN_gap_without_the_coupling_eV": 4.04, "r²SCAN_gap_with_the_coupling_eV": 3.82, "valence_top_at": "near k = (0.17, 0.42, 1)", "conduction_bottom_at": "zone-boundary point k = (0, 0, 1.5)", "valence_spin_splitting_meV": 0, "valence_spin_splitting_coefficient_α_eV_Å": 0, "conduction_spin_splitting_meV": 0, "conduction_spin_splitting_coefficient_α_eV_Å": 0}, "ground_state": {"method": "r²SCAN", "program": "dft", "energy_above_hull_meV_per_atom": 22, "magnetic_order": "none"}, "notes_on_the_results": {"notes": ["Without the coupling, neither edge is a threefold level that lies clear of the other bands, so no split-off energy is given."]}, "run_times": {"this_property": ["r²SCAN+SOC single point with band energies (13 atoms, 4×4×4 k-mesh, with a search for the band edges over many further k-points): 8 s on 16 vCPUs (Intel Xeon)."]}}